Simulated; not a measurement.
{"formula": "CaAg2Sn", "space_group": "Fm-3m", "property": "band gap", "method": {"name": "HSE06, without phonons or spin–orbit coupling", "program": "dft", "known_error": "In our tests HSE06 closed several narrow gaps, of up to 0.3 eV, and an optical one of 0.75 eV. A zero can also be false where the real crystal has a lower symmetry."}, "structure": {"cell": {"a": 7.005}, "sites": [["Ca", "4a", 0, 0, 0], ["Ag", "8c", 0.25, 0.25, 0.25], ["Sn", "4b", 0.5, 0.5, 0.5]], "relaxed_in": "r²SCAN", "starting_structure": "a calculated one from the Open Quantum Materials Database"}, "values": {"band_gap_eV": 0.0, "band_gap_with_spin_orbit_eV": null}, "ground_state": {"method": "r²SCAN", "program": "dft", "energy_above_hull_meV_per_atom": 89, "band_gap_eV": 0.0, "band_gap_with_spin_orbit_eV": 0.0, "magnetic_order": "none"}, "notes_on_the_results": {"notes": ["HSE06 with spin–orbit coupling wasn't run, since so plain a metal would have no gap with it either."]}, "run_times": {"this_property": ["HSE06 single point with band energies (4 atoms, 6×6×6 k-mesh, bands at 1 k-point): 11 s on 16 vCPUs (AMD EPYC)."]}}